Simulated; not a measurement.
{"formula": "CdGeAsP", "space_group": "I2_12_12_1", "property": "Seebeck coefficient against doping and temperature", "of": {"carriers": "electrons"}, "method": {"name": "Boltzmann equation at a constant relaxation time, on r²SCAN's bands with spin–orbit coupling", "program": "The DFT code and BoltzTraP2 26.3.1", "known_error": "In our tests on 18 doped crystals with gaps under 1 eV in r²SCAN, it missed 76 measured coefficients by 24 μV/K in the median, and nine in ten by under 100."}, "notes": ["BoltzTraP2 interpolated the bands from 248 k-points that symmetry leaves distinct, and misses further points near the edges by about 1 meV.", "Each mass is that of one parabolic band with as many electrons and the same conductivity or Seebeck coefficient. Those are of the electrons alone, and count the undoped crystal's own among them.", "The values without an axis are for grains of all orientations side by side.", "While one sign of carrier conducts, the coefficient depends on how the relaxation time changes with energy, and not on its length. The second set of values has scattering in proportion to the density of states, which in doped crystals missed measurements by more, nearly always falling short, and sometimes had the wrong sign.", "Doping only moves the Fermi level in the static crystal's bands, which is crude at 10²¹ per cm³. Phonon drag and polarons are left out, and whether the crystal can be so doped or so heated isn't calculated."], "caution": "Some of these results are doubtful; see the notes after them.", "values": {"net_doping_per_cm3": [1e+18, 1e+19, 1e+20, 1e+21], "seebeck_coefficient_microvolt_per_K": {"300 K": [-153, -48, null, null], "600 K": [-241, -98, -103, null], "900 K": [-305, -166, -148, null]}, "seebeck_coefficient_with_scattering_by_density_of_states_microvolt_per_K": {"300 K": [-101, -12, null, null], "600 K": [-174, -34, 61, null], "900 K": [-226, -66, 40, null]}, "seebeck_coefficient_by_axis_microvolt_per_K": {"a": {"300 K": [-153, -48, null, null], "600 K": [-242, -99, -105, null], "900 K": [-306, -168, -150, null]}, "b": {"300 K": [-154, -49, null, null], "600 K": [-243, -100, -109, null], "900 K": [-309, -170, -156, null]}, "c": {"300 K": [-151, -47, null, null], "600 K": [-239, -96, -96, null], "900 K": [-301, -160, -138, null]}}, "conductivity_over_relaxation_time_1e18_per_ohm_m_s": {"300 K": [0.39, 2.8, null, null], "600 K": [0.34, 2.6, 13, null], "900 K": [0.29, 2.2, 12, null]}, "conductivity_over_relaxation_time_by_axis_1e18_per_ohm_m_s": {"a": {"300 K": [0.38, 2.8, null, null], "600 K": [0.33, 2.6, 13, null], "900 K": [0.29, 2.2, 12, null]}, "b": {"300 K": [0.35, 2.6, null, null], "600 K": [0.3, 2.4, 12, null], "900 K": [0.26, 2.1, 11, null]}, "c": {"300 K": [0.45, 3.1, null, null], "600 K": [0.38, 2.9, 13, null], "900 K": [0.32, 2.5, 12, null]}}, "undoped_seebeck_coefficient_microvolt_per_K": {"600 K": -379, "900 K": -254}, "undoped_seebeck_coefficient_with_scattering_by_density_of_states_microvolt_per_K": {"600 K": -540, "900 K": -349}, "undoped_seebeck_coefficient_by_axis_microvolt_per_K": {"a": {"600 K": -376, "900 K": -250}, "b": {"600 K": -393, "900 K": -258}, "c": {"600 K": -370, "900 K": -254}}, "undoped_conductivity_over_relaxation_time_1e18_per_ohm_m_s": {"600 K": 0.0046, "900 K": 0.075}, "undoped_conductivity_over_relaxation_time_by_axis_1e18_per_ohm_m_s": {"a": {"600 K": 0.0044, "900 K": 0.074}, "b": {"600 K": 0.004, "900 K": 0.068}, "c": {"600 K": 0.0052, "900 K": 0.083}}, "undoped_carriers_of_each_sign_per_cm3": {"600 K": 1.1e+16, "900 K": 2.2e+17}, "fermi_level_above_the_conduction_band_bottom_eV": {"300 K": [0.04, 0.22, null, null], "600 K": [0.0, 0.2, 0.5, null], "900 K": [-0.07, 0.15, 0.44, null]}, "conductivity_mass_in_electron_masses": {"300 K": [0.072, 0.1, null, null], "600 K": [0.083, 0.11, 0.22, null], "900 K": [0.1, 0.13, 0.24, null]}, "seebeck_mass_in_electron_masses": {"300 K": [0.063, 0.075, null, null], "600 K": [0.068, 0.082, 0.4, null], "900 K": [0.085, 0.11, 0.43, null]}, "highest_power_factor_over_relaxation_time_1e10_W_per_m_K2_s": {"300 K": 2.1, "600 K": 14, "900 K": 37}, "doping_at_that_power_factor_per_cm3": {"300 K": 7e+19, "600 K": 1e+20, "900 K": 2e+20}, "seebeck_coefficient_at_that_power_factor_microvolt_per_K": {"300 K": -45, "600 K": -104, "900 K": -148}, "with_a_coefficient_of_at_least_100_microvolt_per_K": {"highest_power_factor_over_relaxation_time_1e10_W_per_m_K2_s": {"300 K": 0.92}, "doping_at_that_power_factor_per_cm3": {"300 K": 1e+18}, "seebeck_coefficient_at_that_power_factor_microvolt_per_K": {"300 K": -135}}, "gap_of_these_bands_eV": 0.65}, "structure": {"cell": {"a": 5.821, "b": 5.907, "c": 11.077}, "sites": [["Cd", "4c", 0, 0.25, 0.1162], ["Ge", "4c", 0, 0.25, 0.622], ["As", "4a", 0.2748, 0, 0.25], ["P", "4b", 0.25, 0.5369, 0]], "relaxed_in": "r²SCAN", "starting_structure": "a calculated one from the Materials Project"}, "ground_state": {"method": "r²SCAN", "program": "dft", "energy_above_hull_meV_per_atom": 6, "magnetic_order": "none"}, "notes_on_the_results": {"notes": ["The undoped crystal's own electrons and holes change the coefficient by 10 μV/K or more up to 10¹⁸ per cm³ at 900 K, and the second set's often at heavier doping and lower temperature too. Those values hang on the gap, and on giving electrons and holes the same relaxation time. r²SCAN usually makes a gap too narrow. HSE06 gives these bands a gap of 1.07 eV.", "The bands have a gap of 0.65 eV, against a gap of 0.67 eV without spin–orbit coupling.", "Within 0.3 eV of their bottom, the conduction bands have minima at Γ (one valley).", "The undoped values hang on the gap, and the coefficient above all on the assumption that electrons and holes have the same relaxation time. At 600 K they hold only for a perfect crystal, since a real one's defects can outnumber so few carriers. At 300 K the gap is too wide for the sums to give them.", "A null Seebeck coefficient at one doping is where the Fermi level would lie over 0.5 eV beyond the gap, which wasn't calculated.", "The highest power factor is sought among the dopings of 10¹⁷ to 10²¹ per cm³ that give the coefficient the carriers' own sign, and leave the Fermi level within 0.5 eV of the gap. At 300, 600 and 900 K it is still rising at one of those limits. At 300 K its coefficient is under 100 μV/K in size, so the carriers' own conduction of heat would leave a poor thermoelectric.", "The remaining notes are on the crystal's structure and ground state.", "At its size, the gap in r²SCAN is typically 20 to 40% too narrow, by our tests, and can be under half the real one."]}, "run_times": {"this_property": ["r²SCAN+SOC single point with band energies, 4 runs (8 atoms, 96 k-points): from 19 s (bands at 25 k-points) to 36 s (bands at 109 k-points) on 16 vCPUs (AMD EPYC), summing to 1.9 min.", "BoltzTraP2, band interpolation and Boltzmann transport (8 atoms, 12 bands, 248 irreducible k-points): 12 s on 4 vCPUs (Intel Xeon).", "BoltzTraP2, band interpolation and search for valleys (8 atoms, 12 bands, 248 irreducible k-points): 17 s on 4 vCPUs (Intel Xeon).", "Together these used 32 vCPU-minutes."]}}